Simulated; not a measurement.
{"formula": "ScRuIrGa", "space_group": "F-43m", "property": "Bader charges", "method": {"name": "r²SCAN, with Bader's analysis of the density", "program": "our DFT code", "known_error": "In our tests on over 100 crystals, our DFT code's and VASP's mean charges of an element differed by 0.01 e in the median, and by about 0.3 e at most, in perchlorates, where our DFT code's match a calculation with all the electrons."}, "notes": ["A Bader charge is not an oxidation state: in a salt it's usually smaller, and in an alloy it also counts how the atoms share the space.", "Our own script averages the atoms' charges, and gives any maximum of the density on a bond between two like atoms of a non-metal or metalloid to those atoms.", "Electrons between the atoms, as in an electride, count as an atom's unless the density has a maximum there.", "The values leave out spin–orbit coupling."], "structure": {"cell": {"a": 6.203}, "sites": [["Sc", "4a", 0, 0, 0], ["Ru", "4c", 0.25, 0.25, 0.25], ["Ir", "4d", 0.75, 0.75, 0.75], ["Ga", "4b", 0.5, 0.5, 0.5]], "relaxed_in": "r²SCAN", "starting_structure": "a calculated one from the Alexandria database"}, "values": {"mean_charges_e": {"Sc": 1.56, "Ru": -0.68, "Ir": -1.37, "Ga": 0.49}, "mean_basin_volumes_Å3": {"Sc": 9.0, "Ru": 17.8, "Ir": 21.0, "Ga": 11.9}}, "ground_state": {"method": "r²SCAN", "program": "our DFT code", "energy_above_hull_meV_per_atom": 33, "magnetic_order": "none"}, "run_times": {"this_property": ["Our DFT code, r²SCAN single point with Bader charges (4 atoms, 15×15×15 k-mesh): 17 s on 4 vCPUs (Intel Xeon)."]}}